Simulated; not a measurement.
{"material": "TiPt₃ on Ge(001)", "family": "metallic compounds on silicon and germanium", "design": {"semiconductor": "Ge", "face": "(001)", "contact": "TiPt3"}, "name": "TiPt₃ on Ge(001)", "semiconductor": "Ge", "semiconductor_face": "(001)", "contact": "TiPt3", "contact_structure": "relaxed from COD 1539263", "contact_space_group": "Pm-3m", "spin": "none, so any magnetic order is left out", "terminating_element": null, "segregated_element": null, "method": "Periodic cells of alternating semiconductor and contact, each with two interfaces and its own orientation of the contact, which takes the strain. The learned potential PET-MAD chose each cell's endings and arrangement. Our DFT code then relaxed all but the semiconductor's middle in r²SCAN (PAW, 480 eV). A barrier joins r²SCAN's Fermi level to the bulk's HSE06 band edges through the electrostatic potential in that middle, with spin–orbit coupling in the valence edge. It and the interface energy are means of the cell's two interfaces. The interface energy is against the bulk semiconductor and the strained contact, whose strain energy is the learned potential's, at the chemical potentials given, and against the pure element for any added atoms. A relaxation has settled once its forces are under 0.12 eV/Å and the next step promises under 0.03 eV, or once they are under 0.35 eV/Å and two steps have gained under 0.03 eV.", "check_against_measurements": {"summary": "This method failed its comparison with measurements on such contacts. Against published barriers of 12 compound contacts on Si and Ge, half of them sputtered nitrides and most with one reading, it was 0.30 eV off (root mean square). The difference between two contacts was 0.36 eV off, which is worse than the 0.26 eV of predicting none, and had the right sign in only 7 of 18 pairs that differ by 0.2 eV or more. Three of the nitrides, including the worst miss, had an amorphous layer at the interface, which the calculation lacks, but it fails without them too. SiGe and interface energies are unchecked. So these values are this method's, and aren't known to be a real contact's.", "properties": {}}, "known_limit": "In the comparison with measurements, six of the seven contacts on Ge whose electron barriers were calculated under 0.35 eV measure 0.49 to 0.60 eV. So a low calculated electron barrier on Ge, or a high one for holes, is probably not a real contact's.", "notes": ["with one cell, the barrier is that of the arrangement found, and another search could give a different one", "every interface is clean and at 0 K; the search lets the outer 3 to 4 Å of each crystal mix, which for a reactive metal can take up most or all of the contact, as that may be only 11 Å thick", "the search is short and can miss the lowest arrangement, and the barriers have no image lowering or band bending", "the k-mesh is shifted to leave out the zone's centre, so states at a band's very edge aren't sampled; a negative barrier means that the Fermi level lies in the band, and its size is rough", "VASP supplied the band edges' small steps from the k-mesh to the true extrema, and the spin–orbit shift"], "electron_barrier_eV": 0.43, "hole_barrier_eV": 0.22, "hse06_band_gap_eV": 0.65, "interface_energy_J_per_m2": 0.2, "values_are": "means over the cells", "cells_without_a_result": 0, "barrier_standard_error_eV": 0.14, "barrier_standard_error_is": "from the 0.14 eV by which such a contact's cells usually scatter", "chemical_potentials_against_the_elements_eV": {"Ge": 0.0, "Ti": -1.84, "Pt": -0.61}, "cells": [{"contact_face": "(100)", "contact_strains_percent": [2.4, 2.4], "area_angstrom2": 64.4, "formula": "Ge60Pt44Ti12", "electron_barrier_eV": 0.43, "hole_barrier_eV": 0.22, "interface_energy_J_per_m2": 0.2, "k_mesh": [4, 4, 1], "largest_force_eV_per_angstrom": 0.021, "relaxation_settled": true, "thickest_mixed_layer_angstrom": 0.0, "contact_atoms": 56, "contact_atoms_over_3.6_angstrom_from_the_semiconductors": 32, "structure_from_the_learned_potential": {"lattice_angstrom": [[8.027, 0.0, 0.0], [0.0, 8.027, 0.0], [-2.031, 2.004, 34.862]], "species": ["Pt", "Pt", "Pt", "Pt", "Ti", "Ti", "Ti", "Ti", "Pt", "Pt", "Pt", "Pt", "Pt", "Pt", "Pt", "Pt", "Ge", "Ge", "Ge", "Ge", "Ge", "Ge", "Ge", "Ge", "Ge", "Ge", "Ge", "Ge", "Ge", "Ge", "Ge", "Ge", "Ge", "Ge", "Ge", "Ge", "Ge", "Ge", "Ge", "Ge", "Ge", "Ge", "Ge", "Ge", "Ge", "Ge", "Ge", "Ge", "Ge", "Ge", "Ge", "Ge", "Ge", "Ge", "Ge", "Ge", "Ge", "Ge", "Ge", "Ge", "Ge", "Ge", "Ge", "Ge", "Ge", "Ge", "Ge", "Ge", "Ge", "Ge", "Ge", "Ge", "Ge", "Ge", "Ge", "Ge", "Pt", "Pt", "Pt", "Pt", "Pt", "Pt", "Pt", "Pt", "Ti", "Ti", "Ti", "Ti", "Pt", "Pt", "Pt", "Pt", "Pt", "Pt", "Pt", "Pt", "Pt", "Pt", "Pt", "Pt", "Ti", "Ti", "Ti", "Ti", "Pt", "Pt", "Pt", "Pt", "Pt", "Pt", "Pt", "Pt", "Pt", "Pt", "Pt", "Pt"], "cartesian_positions_angstrom": [[2.018, 2.007, -13.615], [2.015, 6.02, -13.615], [6.028, 2.006, -13.615], [6.031, 6.021, -13.615], [8.036, 4.017, -13.525], [4.02, 4.012, -13.525], [8.034, 8.025, -13.525], [4.022, 8.03, -13.525], [2.015, 8.028, -11.746], [6.028, 4.015, -11.746], [6.028, 8.028, -11.744], [2.015, 4.014, -11.744], [4.021, 6.02, -11.607], [8.035, 2.007, -11.607], [4.021, 2.007, -11.605], [8.035, 6.02, -11.605], [2.016, 2.01, -10.061], [2.017, 6.024, -10.061], [6.029, 6.023, -10.061], [6.03, 2.011, -10.061], [2.013, 4.017, -8.547], [2.013, 8.031, -8.546], [6.026, 8.031, -8.547], [6.026, 4.017, -8.546], [4.019, 8.031, -7.12], [4.019, 4.017, -7.12], [8.032, 4.018, -7.12], [8.032, 8.031, -7.12], [4.014, 6.024, -5.687], [4.014, 2.011, -5.686], [0.001, 6.024, -5.686], [0.001, 2.011, -5.687], [6.02, 2.007, -4.257], [6.02, 6.02, -4.257], [2.007, 2.007, -4.257], [2.007, 6.02, -4.257], [6.02, 4.013, -2.838], [6.02, 8.027, -2.838], [2.007, 4.013, -2.838], [2.007, 8.027, -2.838], [0.0, 0.0, -1.419], [0.0, 4.013, -1.419], [4.013, 0.0, -1.419], [4.013, 4.013, -1.419], [0.0, 2.007, 0.0], [0.0, 6.02, 0.0], [4.013, 2.007, 0.0], [4.013, 6.02, 0.0], [2.007, 6.02, 1.419], [2.007, 2.007, 1.419], [6.02, 6.02, 1.419], [6.02, 2.007, 1.419], [2.007, 8.027, 2.838], [2.007, 4.013, 2.838], [6.02, 8.027, 2.838], [6.02, 4.013, 2.838], [4.013, 4.013, 4.257], [4.013, 0.0, 4.257], [8.027, 4.013, 4.257], [8.027, 0.0, 4.257], [4.01, 6.019, 5.687], [4.01, 2.006, 5.687], [8.023, 6.019, 5.688], [8.023, 2.006, 5.687], [2.002, 6.013, 7.119], [6.015, 2.0, 7.119], [6.015, 6.012, 7.119], [2.002, 1.999, 7.119], [1.998, 4.005, 8.546], [6.011, 8.018, 8.546], [6.011, 4.005, 8.548], [1.998, 8.018, 8.548], [3.999, 4.012, 10.061], [4.002, -0.0, 10.061], [8.016, 4.013, 10.061], [8.012, 8.025, 10.061], [8.013, 2.005, 11.606], [4.0, 6.018, 11.606], [4.0, 2.005, 11.608], [8.013, 6.018, 11.608], [6.006, 4.012, 11.744], [1.993, 8.025, 11.744], [6.006, 8.025, 11.749], [1.993, 4.012, 11.749], [1.992, 2.0, 13.524], [6.005, 6.014, 13.524], [6.008, 2.007, 13.524], [1.995, 6.02, 13.524], [4.0, 4.012, 13.617], [8.009, 4.011, 13.617], [3.996, 8.024, 13.617], [8.013, -0.001, 13.617], [4.001, 2.005, 15.524], [4.001, 6.018, 15.525], [8.014, 2.005, 15.525], [8.014, 6.018, 15.524], [1.994, 4.01, 15.515], [1.994, 8.024, 15.516], [6.007, 4.01, 15.517], [6.007, 8.024, 15.515], [1.992, 2.005, 17.431], [1.991, 6.018, 17.43], [6.005, 2.005, 17.43], [6.005, 6.018, 17.431], [3.999, 4.01, 17.432], [3.999, 8.024, 17.432], [8.012, 4.01, 17.432], [8.012, 8.024, 17.432], [4.0, 2.006, 19.347], [4.0, 6.019, 19.348], [8.013, 2.006, 19.348], [8.013, 6.019, 19.347], [1.994, 4.011, 19.339], [1.994, 8.025, 19.34], [6.007, 4.011, 19.341], [6.007, 8.024, 19.339]]}, "structure_relaxed_in_r2scan": {"lattice_angstrom": [[8.027, 0.0, 0.0], [0.0, 8.027, 0.0], [-2.026, 2.005, 34.776]], "species": ["Pt", "Pt", "Pt", "Pt", "Ti", "Ti", "Ti", "Ti", "Pt", "Pt", "Pt", "Pt", "Pt", "Pt", "Pt", "Pt", "Ge", "Ge", "Ge", "Ge", "Ge", "Ge", "Ge", "Ge", "Ge", "Ge", "Ge", "Ge", "Ge", "Ge", "Ge", "Ge", "Ge", "Ge", "Ge", "Ge", "Ge", "Ge", "Ge", "Ge", "Ge", "Ge", "Ge", "Ge", "Ge", "Ge", "Ge", "Ge", "Ge", "Ge", "Ge", "Ge", "Ge", "Ge", "Ge", "Ge", "Ge", "Ge", "Ge", "Ge", "Ge", "Ge", "Ge", "Ge", "Ge", "Ge", "Ge", "Ge", "Ge", "Ge", "Ge", "Ge", "Ge", "Ge", "Ge", "Ge", "Pt", "Pt", "Pt", "Pt", "Pt", "Pt", "Pt", "Pt", "Ti", "Ti", "Ti", "Ti", "Pt", "Pt", "Pt", "Pt", "Pt", "Pt", "Pt", "Pt", "Pt", "Pt", "Pt", "Pt", "Ti", "Ti", "Ti", "Ti", "Pt", "Pt", "Pt", "Pt", "Pt", "Pt", "Pt", "Pt", "Pt", "Pt", "Pt", "Pt"], "cartesian_positions_angstrom": [[2.013, 2.008, -13.584], [2.013, 6.021, -13.584], [6.026, 2.007, -13.584], [6.026, 6.021, -13.584], [8.033, 4.014, -13.473], [4.02, 4.015, -13.473], [8.033, 8.028, -13.473], [4.019, 8.028, -13.473], [2.013, 8.028, -11.727], [6.027, 4.014, -11.727], [6.027, 8.028, -11.727], [2.013, 4.014, -11.727], [4.02, 6.021, -11.597], [8.033, 2.008, -11.597], [4.02, 2.008, -11.597], [8.033, 6.021, -11.597], [2.013, 2.007, -10.048], [2.013, 6.021, -10.048], [6.026, 6.02, -10.048], [6.027, 2.007, -10.048], [2.01, 4.014, -8.556], [2.01, 8.027, -8.556], [6.024, 8.027, -8.556], [6.024, 4.014, -8.556], [4.017, 8.027, -7.127], [4.017, 4.014, -7.127], [8.03, 4.014, -7.127], [8.03, 8.027, -7.127], [4.014, 6.02, -5.697], [4.014, 2.007, -5.697], [0.0, 6.02, -5.697], [0.0, 2.007, -5.697], [6.02, 2.007, -4.257], [6.02, 6.02, -4.257], [2.007, 2.007, -4.257], [2.007, 6.02, -4.257], [6.02, 4.013, -2.838], [6.02, 8.027, -2.838], [2.007, 4.013, -2.838], [2.007, 8.027, -2.838], [0.0, 0.0, -1.419], [0.0, 4.013, -1.419], [4.013, 0.0, -1.419], [4.013, 4.013, -1.419], [0.0, 2.007, 0.0], [0.0, 6.02, 0.0], [4.013, 2.007, 0.0], [4.013, 6.02, 0.0], [2.007, 6.02, 1.419], [2.007, 2.007, 1.419], [6.02, 6.02, 1.419], [6.02, 2.007, 1.419], [2.007, 8.027, 2.838], [2.007, 4.013, 2.838], [6.02, 8.027, 2.838], [6.02, 4.013, 2.838], [4.013, 4.013, 4.257], [4.013, 0.0, 4.257], [8.027, 4.013, 4.257], [8.027, 0.0, 4.257], [4.01, 6.02, 5.701], [4.01, 2.006, 5.701], [8.023, 6.02, 5.701], [8.023, 2.006, 5.701], [2.003, 6.019, 7.134], [6.016, 2.006, 7.134], [6.016, 6.019, 7.134], [2.003, 2.005, 7.134], [1.998, 4.012, 8.566], [6.012, 8.025, 8.566], [6.012, 4.012, 8.566], [1.998, 8.025, 8.566], [4.004, 4.012, 10.063], [4.004, -0.001, 10.063], [8.018, 4.012, 10.063], [8.018, 8.025, 10.063], [8.016, 2.005, 11.615], [4.003, 6.018, 11.615], [4.003, 2.005, 11.615], [8.016, 6.018, 11.615], [6.009, 4.012, 11.747], [1.996, 8.025, 11.747], [6.009, 8.025, 11.747], [1.996, 4.012, 11.747], [1.995, 2.006, 13.493], [6.009, 6.019, 13.493], [6.008, 2.005, 13.493], [1.995, 6.018, 13.493], [4.002, 4.012, 13.606], [8.014, 4.012, 13.606], [4.001, 8.025, 13.606], [8.015, -0.001, 13.606], [4.001, 2.006, 15.501], [4.001, 6.019, 15.501], [8.014, 2.006, 15.501], [8.014, 6.019, 15.501], [1.994, 4.012, 15.496], [1.994, 8.026, 15.497], [6.008, 4.012, 15.497], [6.008, 8.026, 15.496], [1.994, 2.006, 17.401], [1.994, 6.019, 17.401], [6.007, 2.006, 17.401], [6.007, 6.019, 17.401], [4.0, 4.012, 17.401], [4.001, 8.025, 17.401], [8.014, 4.012, 17.401], [8.014, 8.025, 17.401], [4.001, 2.005, 19.305], [4.001, 6.019, 19.305], [8.014, 2.005, 19.305], [8.014, 6.019, 19.305], [1.994, 4.012, 19.301], [1.994, 8.025, 19.301], [6.007, 4.012, 19.301], [6.007, 8.025, 19.301]]}}], "notes_on_the_results": {"notes": ["the chemical potentials given are in the middle of the range that the two crystals allow; the search could add or remove atoms at those, as if from a reservoir, and the interface energy includes what that gained; had the two crystals been their only source, with pure elements left over, the same cells would give about 0.8 J/m², or less if those elements reacted in turn"]}, "run_times": ["structure search with the learned potential PET-MAD, 3 runs (116 to 147 atoms): 736 to 937 s each on 16 vCPUs (AMD EPYC, Intel Xeon).", "r²SCAN relaxation in our DFT code (116 atoms): 73 s on 16 vCPUs (AMD EPYC).", "r²SCAN single point in our DFT code (116 atoms): 1,034 s on 16 vCPUs (Intel Xeon)."]}